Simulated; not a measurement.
{"formula": "Mn2SiO4", "space_group": "Pnma", "property": "relaxed structure and ground state", "method": {"name": "HSEsol", "program": "dft", "in_general": "The crystal is relaxed with density functional theory in a plane-wave PAW code, using HSEsol, a hybrid of PBEsol with a quarter of exact exchange at short range, with spin. DFT starts from a learned potential's guess (PET-MAD or PET-OMat) where that lies near the starting structure, and from the starting structure too where the guess goes far. A few collinear magnetic orders are tried wherever a moment survives, and the relaxation keeps the starting symmetry unless such an order lowers it. All this is at 0 K, for perfectly ordered crystals, without zero-point energy, spin–orbit coupling, a Hubbard U or long-range dispersion forces. Here r²SCAN relaxes each crystal first and searches its magnetic orders. HSEsol then relaxes it again on a coarser k-mesh, and its energy is corrected to the usual mesh by the change that r²SCAN shows between the two. In HSE06, where we tested it, that leaves an error of about 2 meV per atom in an insulator, and up to 20 in a metal. Where both functionals give a crystal no moments and a gap of over 0.15 eV, and r²SCAN shows that the coarser mesh displaces its structure, that is corrected in the same way.", "caveats": ["HSEsol keeps HSE06's screening length, which HSE06's authors chose partly by its agreement with 13 solids' measured band gaps, and this crystal may have been among them."]}, "structure": {"cell": {"a": 10.483, "b": 6.205, "c": 4.857}, "sites": [["Mn", "4a", 0, 0, 0], ["Mn", "4c", 0.219, 0.25, 0.486], ["Si", "4c", 0.4035, 0.25, 0.9271], ["O", "4c", 0.0475, 0.25, 0.7113], ["O", "4c", 0.4064, 0.25, 0.2594], ["O", "8d", 0.1639, 0.5402, 0.2857]], "relaxed_in": "HSEsol", "starting_structure": "a measured one from the Crystallography Open Database", "before_relaxation": {"space_group": "Pnma", "cell": {"a": 10.6, "b": 6.258, "c": 4.903}, "sites": [["Mn", "4a", 0, 0, 0], ["Mn", "4c", 0.2197, 0.25, 0.488], ["Si", "4c", 0.4034, 0.25, 0.9275], ["O", "4c", 0.044, 0.25, 0.711], ["O", "4c", 0.4069, 0.25, 0.2577], ["O", "8d", 0.1636, 0.5417, 0.2874]]}}, "values": {"volume_Å3_per_atom": 11.28, "density_g_per_cm3": 4.25, "formation_energy_eV_per_atom": -2.467, "band_gap_eV": 3.68, "least_direct_gap_eV": 3.68, "magnetic_order": "antiferromagnetic", "net_spin_moment_μB_per_formula_unit": 0.0, "largest_atomic_spin_moment_μB": 4.23}, "measured": ["Measured at an unlisted temperature: a = 10.600 Å, b = 6.258 Å and c = 4.903 Å (Yamazaki and Toraya, Journal of Applied Crystallography, 1999; COD 9015849). The relaxed volume is 2.9% smaller. In the measured cell, the relaxed fractional coordinates put every atom within 0.04 Å of its measured place."], "notes_on_the_results": {"notes": ["Relaxed Mn₂SiO₄: space group Pnma, 28 atoms in the primitive cell, 11.28 Å³ per atom, 4.25 g/cm³", "Neighbours: Mn1 has 6 O (2 at 2.15, 2 at 2.18 and 2 at 2.22 Å) [MnO₆ octahedron, angles 72 to 108°]. Mn2 has 6 O at 2.10 to 2.31 Å [MnO₆ octahedron, angles 69 to 116°]. Si has 4 O (1 at 1.61, 2 at 1.63 and 1 at 1.65 Å) [SiO₄ tetrahedron, angles 103 to 115°]. O1 has 1 Si at 1.65 Å and 3 Mn (1 at 2.10 and 2 at 2.15 Å). O2 has 1 Si at 1.61 Å and 3 Mn (2 at 2.18 and 1 at 2.25 Å). O3 has 1 Si at 1.63 Å and 3 Mn (1 at 2.13, 1 at 2.22 and 1 at 2.31 Å). The shortest Mn–Si distance is 2.78 Å, Mn–Mn 3.10 Å and Si–Si 3.77 Å.", "Formation energy: −2.467 eV per atom, from antiferromagnetic δ-Mn (space group Im-3m, not its usual form), Si (space group Fd-3m) and O₂ molecules.", "Magnetism: antiferromagnetic, with no net moment. Spins are parallel out to 3.33 Å, and opposed in all of the Mn1–Mn2 pairs at 3.64 Å and in all at 3.73 Å. The spins form alternating (001) layers, 2.4 Å apart. The moments within atomic spheres, whose radii are about 0.4 of each atom's shortest bond and so grow with it, are Mn1 ±4.23, Mn2 ±4.20, O1 ±0.03, O2 ±0.07 μB. r²SCAN searched the magnetic orders from 37 collinear starts, and its best with opposed spins was then relaxed in HSEsol, as were parallel spins. In HSEsol it lies 31 meV per Mn below them. In r²SCAN itself, the best order with opposed spins lies 38 meV per Mn below parallel spins.", "r²SCAN had relaxed the crystal to 11.50 Å³ per atom.", "Band gap (HSEsol): 3.68 eV, direct, at Γ. The valence bands are as high at the zone-boundary point k = (0.5, 0, 0), to within 0.01 eV. On this structure r²SCAN's gap is 2.26 eV, and direct. Here k is in the reciprocal axes of the conventional cell."]}, "run_times": {"this_calculation": ["The learned potential PET-OMat, first guess at the structure, which DFT may not use (28 atoms): 11 s on 4 vCPUs (Intel Xeon).", "r²SCAN single point, 25 runs (spin-polarised): from 16 s (28 atoms, 16 k-points, light settings) to 68 s (28 atoms, 36 k-points) on 4 vCPUs, summing to 14 min.", "r²SCAN single point, 20 runs (spin-polarised): from 6 s (28 atoms, 16 k-points, light settings) to 45 s (28 atoms, 120 k-points) on 16 vCPUs, summing to 5.5 min.", "r²SCAN relaxation, 3 runs (28 atoms, 36 k-points, spin-polarised, 6 steps): 39 s to 1.7 min each on 16 vCPUs, summing to 3.5 min.", "HSEsol single point, 4 runs (28 atoms, 18 k-points, spin-polarised): 2.0 to 3.3 min each on 16 vCPUs, summing to 11 min.", "PBEsol+U single point, 2 runs (28 atoms, 8 k-points, spin-polarised): 21 to 22 s each on 4 vCPUs (Intel Xeon).", "HSEsol relaxation, 2 runs (28 atoms, 18 k-points, spin-polarised, 5 steps): 6.0 to 7.1 min each on 16 vCPUs (AMD EPYC).", "r²SCAN single point with band energies, 3 runs (28 atoms, 120 k-points, spin-polarised): from 30 s (bands at 40 k-points) to 45 s (bands at 89 k-points) on 16 vCPUs (AMD EPYC), summing to 1.8 min.", "HSEsol single point with band energies (28 atoms, 30 k-points, bands at 3 k-points, spin-polarised): 4.5 min on 16 vCPUs (AMD EPYC).", "Together these used 12 vCPU-hours."]}}